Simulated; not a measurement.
{"formula": "Sr2Ni2Zn", "space_group": "R-3m", "property": "one free layer's structure and bands, and the energy to peel it off the crystal", "method": {"name": "r²SCAN+rVV10", "program": "dft", "known_error": "In our tests its exfoliation energies lay within the wide scatter of measurements for three crystals and 35% under the one measurement for a fourth, and of gapless layers only graphene has been compared, whose work function it put 0.3 eV too low."}, "notes": ["The layer's values leave out spin–orbit coupling.", "The layer was relaxed with about 14 Å of vacuum between its images, keeping its symmetry, and wasn't tested for distortions or unstable vibrations. Its cell is converged to about 0.3% by its stress, with any steps made between relaxations in fixed cells.", "The space group and the ground state are the bulk crystal's, as are the sizes of the errors in the later notes, though their warnings about the method hold for the layer too."], "caution": "Some of these results are doubtful; see the notes after them.", "structure": {"free_layer": {"layer_group_in_its_standard_setting": "p-3m1", "cell": {"a": 4.168, "b": 4.168, "gamma": 120.0}, "columns": ["element", "x", "y", "height_Å"], "atoms": [["Sr", 0.6667, 0.3333, -2.401], ["Sr", 0.3333, 0.6667, 2.401], ["Ni", 0.3333, 0.6667, -0.379], ["Ni", 0.6667, 0.3333, 0.379], ["Zn", 0.0, 0.0, 0.0]], "relaxed_in": "r²SCAN+rVV10"}, "bulk_crystal": {"cell": {"a": 4.146, "c": 26.903}, "sites": [["Sr", "6c", 0, 0, 0.4245], ["Ni", "6c", 0, 0, 0.3203], ["Zn", "3a", 0, 0, 0]], "relaxed_in": "r²SCAN+rVV10", "starting_structure": "a calculated one from the Alexandria database"}}, "values": {"exfoliation_energy_meV_per_Å2": 41.5, "exfoliation_energy_meV_per_atom": 124, "exfoliation_energy_from_a_better_stacking_meV_per_Å2": 49.0, "layer_band_gap_eV": 0.0, "layer_states_at_fermi_level_per_eV_per_atom": 0.66, "layer_work_function_eV": 2.83, "layer_magnetic_order": "none", "layer_thickness_between_outermost_nuclei_Å": 4.8, "layer_strain_when_freed_percent": 0.5, "layer_spacing_in_the_crystal_Å": 8.97, "shortest_contact_between_layers_Å": 4.06}, "ground_state": {"method": "r²SCAN+rVV10", "program": "dft", "energy_above_hull_meV_per_atom": 7, "magnetic_order": "none"}, "notes_on_the_results": {"notes": ["Those differ slightly, which adds to the error of any difference between the runs, and can by itself fail a check.", "By an estimate from runs of rigid layers, the crystal would gain 7.6 meV/Å² by sliding its layers to another stacking.", "The shortest contact between the crystal's layers is Sr–Sr, which may be partly a chemical bond, unlike those in the van der Waals crystals of our tests."]}, "run_times": {"this_property": ["r²SCAN+rVV10 single point, 4 runs (5 atoms, 1,568 k-points): 20 to 47 s each on 4 vCPUs (AMD EPYC), summing to 2.6 min.", "r²SCAN+rVV10 single point, 6 runs (5 atoms, 1,568 k-points): 19 to 26 s each on 16 vCPUs (AMD EPYC), summing to 2.2 min.", "r²SCAN+rVV10 single point, 4 runs (5 atoms, cell with vacuum): from 18 s (169 k-points) to 66 s (196 k-points, spin-polarised) on 4 vCPUs (AMD EPYC), summing to 2.8 min.", "r²SCAN+rVV10 relaxation in a fixed cell, 3 runs (5 atoms, 196 k-points, cell with vacuum): from 17 s (3 steps) to 29 s (5 steps) on 16 vCPUs (AMD EPYC), summing to 67 s.", "r²SCAN+rVV10 single point with band energies (5 atoms, 169 k-points, bands at 115 k-points, cell with vacuum): 15 s on 16 vCPUs (AMD EPYC).", "Together these used 79 vCPU-minutes."]}}